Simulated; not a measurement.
{"formula": "Lu3Ga5O12", "space_group": "Ia-3d", "property": "point defect", "of": {"defect": "interstitial Ga"}, "method": {"name": "r²SCAN supercell at one k-point, searched from several starting structures in PBEsol, relaxed in VASP, given its energies by single points in our DFT code, corrected for its size, and set against HSE06's band edges", "program": "VASP 6.6.1 for the supercells' structures, with our DFT code for their energies, our DFT code for the band edges and the permittivity, and pydefect 0.10.1 for the correction", "known_error": "This sort of defect wasn't checked systematically, but donors' levels deeper than 0.1 eV were 0.4 eV from measured ones on average, and anion vacancies' 0.6 eV; formation energies were 0.5 eV off for Schottky and Frenkel pairs, nearly all in halides, and a like calculation of neutral oxygen vacancies was 0.8 eV off. All those tests but the oxygen vacancies' had VASP's energies for the supercells, and not our DFT code's. The cells weren't relaxed again in our DFT code, which would usually change the energies only slightly."}, "notes": ["Charges from +3 to +1 were calculated, in a supercell of 80 atoms whose images lie 10.5 Å apart. There, at one mean-value k-point, away from Γ, VASP relaxed eight defect structures with PBEsol, and then, with r²SCAN, the best at each charge that the defect held. A relaxation stops, often at its first step in the second functional, once it is predicted to gain under 4 meV more in the first or 8 meV in the second, and that gain is counted. One that runs out of steps may have up to 50 meV left. The size correction (after Kumagai and Oba) uses a static permittivity of 13.2.", "The remaining notes are on the crystal's structure and ground state.", "The gap in r²SCAN is typically 20 to 30% too narrow, by our tests."], "caution": "Some of these results are doubtful; see the notes after them.", "structure": {"cell": {"a": 12.172}, "sites": [["Lu", "24c", 0.125, 0, 0.25], ["Ga", "16a", 0, 0, 0], ["Ga", "24d", 0.375, 0, 0.25], ["O", "96h", 0.0266, 0.0569, 0.6505]], "relaxed_in": "r²SCAN", "starting_structure": "a calculated one from the Materials Project"}, "values": {"host_band_gap_eV": 5.2, "stable_charges": null, "transition_levels": [{"charges": "+3/+2", "above_valence_band_eV": null, "below_conduction_band_eV": null}, {"charges": "+2/+1", "above_valence_band_eV": null, "below_conduction_band_eV": null}, {"charges": "+1/0", "above_valence_band_eV": null, "below_conduction_band_eV": null}], "formation_energy_with_fermi_level_at_valence_band_top_eV": {"+3": -5.77, "+2": null, "+1": 2.1, "0": null}, "formation_energy_with_fermi_level_in_mid_gap_eV": 2.03, "growth_for_these_energies": {"favours_the_defect": "most", "chemical_potentials_from_elements_at_0_K_eV": {"Ga": 0.0}, "in_equilibrium_with": ["elemental Ga"]}, "opposite_growth": {"chemical_potentials_from_elements_at_0_K_eV": {"Ga": -3.72}, "in_equilibrium_with": ["O₂ gas at 1000 K and 1 bar", "solid Lu₂O₃ from the Materials Project"], "adds_to_formation_energy_eV": 3.72}, "unpaired_electrons": {"+3": 0, "+2": 1, "+1": 0}}, "ground_state": {"method": "r²SCAN", "program": "our DFT code", "energy_above_hull_meV_per_atom": 0, "magnetic_order": "none"}, "notes_on_the_results": {"notes": ["Aligned by the mean electrostatic potential, HSE06's valence-band top lies 0.84 eV below r²SCAN's, and its conduction-band bottom 0.33 eV above r²SCAN's, whose gap is 4.04 eV with the supercell's settings. Unless it is said below, a deep level stays put while those edges move, so its depth changes by that edge's shift.", "The formation energies and levels are from single points in our DFT code with r²SCAN, at the same k-point, on the structures that VASP relaxed: the perfect cell's and the defect's at charges of +3, +2 and +1, and also as the trapped electron distorts it. The elements' energies are our DFT code's too, as the chemical potentials are. The structures, the spins, the orbitals that decide which states count, the band masses and the relaxation that follows a capture are VASP's. So are r²SCAN's own gap and band edges above.", "The charges' crossing (+3/+1) lies 3.94 eV above the valence-band top.", "At a charge of +3, it has 5 O at 1.79 to 2.08 Å, and one Ga atom has moved 1.3 Å away from it. At a charge of +1, it has 3 O at 1.89 to 2.18 Å, and one Ga atom has moved 1.0 Å away from it. At a charge of +2 the defect has the localised electron. 36% of its orbital is on one Ga, with 38% in all on five O nearby. The Ga's 4 bonds to O, of 1.78 to 1.93 Å, lengthen by between 0.03 and 0.29 Å.", "The following capture's numbers are only for information, and aren't settled, since the energy of one of its two charges isn't. At a charge of +2 the defect can capture a hole from the valence-band top, which frees 3.72 eV. The atoms then move, by 2.8 amu^½ Å in mass-weighted distance, and give 1.60 eV to phonons, so the emission peaks at 2.12 eV. Of that relaxation, 0.40 eV is the correction for the cell's size, mostly for the ions' polarisation beyond it. The motion and its forces are only those within the cell. By the forces that set off that motion, the phonons' mean energy is 58 meV, and so the Huang–Rhys factor is 28. That makes the band 0.72 eV wide at half its height in the cold, and 0.80 eV at 300 K. The two states' parabolas cross 0.70 eV up, which is the classical barrier to capture without light. Any error in HSE06's gap passes into these energies.", "No run was made at a charge of 0, so a deeper state there isn't ruled out. No run was made at a negative charge, since the search stops where PBEsol shows no level of the defect's own for more electrons, so such a state isn't ruled out.", "At a charge of +2 the electron is loosely trapped. In our tests such ones came out up to 1.1 eV deeper than in HSE06, so that charge's energy and levels aren't settled.", "These numbers aren't settled, and are only for information. With the Fermi level at the valence-band top, the formation energy came out at −2.05 eV at a charge of +2. A localised carrier's energy is from an orbital of the distorted cell without it, and moves with its band edge from r²SCAN to HSE06. Counted from the valence-band top, the runs put the level (+3/+2) at 3.73 eV and the level (+2/+1) at 4.15 eV.", "O₂ is taken as no richer than at 1000 K and 1 bar, and all else is at 0 K. With the Fermi level near enough to the valence-band top its energy is below zero, so it would form until it had pushed the Fermi level back.", "The size correction reaches 1.7 eV, so the energy at a charge of +3 is less sure. Only its likeliest places were calculated, so a lower one may have been missed. Only the nearest neighbours are listed, so longer bonds may be left out. HSE06 often makes so wide a gap too narrow, by a few tenths of an eV or, in the widest, by over 2 eV, so levels may lie further from one edge or both than is given, and one just inside the true gap may be missed. The edges' error also passes into the formation energies of charged states, and of those with a shallow or localised carrier.", "At some charges this defect may be lower with a carrier that traps itself beside it, since such a trap wasn't sought at every charge. So the values that this is likeliest to change aren't given, and the others are for the structures that were found."]}, "run_times": {"this_property": ["Our DFT code, r²SCAN single point (80 atoms, 3×3×3 k-mesh): 17 s on 16 vCPUs (AMD EPYC).", "Our DFT code, r²SCAN single point, 5 runs (1 k-point): from 55 s (81 atoms, charged cell) to 1.8 min (81 atoms, spin-polarised, charged cell) on 4 vCPUs (Intel Xeon), summing to 6.2 min.", "Our DFT code, HSE06 single point (80 atoms, 2×2×2 k-mesh): 3.9 min on 32 vCPUs (AMD EPYC).", "Our DFT code, r²SCAN single point with band energies (80 atoms, 3×3×3 k-mesh, bands at 4 k-points): 20 s on 16 vCPUs (AMD EPYC).", "Our DFT code, r²SCAN DFPT Γ-point phonons, permittivity and Born charges with their ground state (80 atoms, 3×3×3 k-mesh, further k-points of its own for the field's response): 8.7 min on 16 vCPUs (AMD EPYC).", "pydefect, finite-size charge corrections, 21 runs: 2 to 4 s each on 4 vCPUs, summing to 50 s.", "Our DFT code, r²SCAN single point with band energies, 2 runs (80 atoms, 3×3×3 k-mesh, bands at 11 k-points): 94 s to 2.9 min each on 4 vCPUs (Intel Xeon).", "Its runs, timed or not, include those on the perfect crystal, and any on an element, but not those behind its hull of competing phases."]}}